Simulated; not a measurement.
{"formula": "Sc6Ru5As", "space_group": "Immm", "property": "electric field gradients and quadrupole couplings", "method": {"name": "r²SCAN", "program": "dft", "known_error": "In our tests on 74 crystals, 83 quadrupole couplings of various elements lay typically 10% from the measured ones, and within 25% four times in five, though small ones can be far off."}, "notes": ["The gradients are for atoms at rest. Vzz is the tensor's principal value of largest size. A coupling is the size of eQVzz/h, for the isotope's tabulated quadrupole moment Q (Stone, IAEA, INDC(NDS)-0833, 2021). A site's number counts its element's sites in the structure's order."], "caution": "Some of these results are doubtful; see the notes after them.", "values": {"sites": {"Sc1": {"Vzz_1e21_V_per_m2": 1.71, "asymmetry": 0.95, "isotope": "45Sc", "quadrupole_coupling_size_MHz": 9.08, "highest_NQR_line_MHz": 1.76}, "Sc2": {"Vzz_1e21_V_per_m2": 1.69, "asymmetry": 0.04, "isotope": "45Sc", "quadrupole_coupling_size_MHz": 8.98, "highest_NQR_line_MHz": 1.92}, "Ru1": {"Vzz_1e21_V_per_m2": 10.9, "asymmetry": 0.25, "isotope": "101Ru", "quadrupole_coupling_size_MHz": 121, "highest_NQR_line_MHz": 35.8}, "Ru2": {"Vzz_1e21_V_per_m2": -0.79, "asymmetry": 0.22, "isotope": "101Ru", "quadrupole_coupling_size_MHz": 8.8, "highest_NQR_line_MHz": 2.61}, "Ru3": {"Vzz_1e21_V_per_m2": -7.71, "asymmetry": 0.19, "isotope": "101Ru", "quadrupole_coupling_size_MHz": 85.8, "highest_NQR_line_MHz": 25.6}, "As": {"Vzz_1e21_V_per_m2": -1.09, "asymmetry": 0.24, "Vzz_axis": "along c", "isotope": "75As", "quadrupole_coupling_size_MHz": 8.22, "highest_NQR_line_MHz": 4.15}}}, "structure": {"cell": {"a": 4.506, "b": 6.546, "c": 13.53}, "sites": [["Sc", "4g", 0, 0.2348, 0], ["Sc", "8l", 0, 0.2574, 0.3293], ["Ru", "2b", 0, 0.5, 0.5], ["Ru", "4i", 0, 0, 0.1674], ["Ru", "4j", 0.5, 0, 0.3361], ["As", "2c", 0.5, 0.5, 0]], "relaxed_in": "r²SCAN", "starting_structure": "a calculated one from the Alexandria database"}, "ground_state": {"method": "r²SCAN", "program": "dft", "energy_above_hull_meV_per_atom": 35, "magnetic_order": "none"}, "notes_on_the_results": {"notes": ["At As, a coarser mesh of k-points changes the gradient by 5%.", "By Löwdin's projections, As's p orbital along the axis of Vzz holds 1.33 electrons, and the two across it 1.31 each on average. These counts move charge from anions to cations, so they compare only between sites with like neighbours, and to about 0.03 electron. In our tests an imbalance of under 0.2 electron followed the gradient poorly.", "At Sc1, Sc2, Ru1, Ru2 and Ru3, a coarser mesh of k-points may change the gradient by up to a quarter, or by 0.04 × 10²¹ V/m² where it is small.", "Where the asymmetry is near 1, Vzz's sign and axis say little."]}, "run_times": {"this_property": ["r²SCAN single point with electric field gradients, 2 runs (12 atoms): 14 s (480 k-points) and 19 s (960 k-points) on 16 vCPUs (AMD EPYC).", "r²SCAN single point (12 atoms, 480 k-points): 18 s on 16 vCPUs (AMD EPYC).", "Together these used 14 vCPU-minutes."]}}